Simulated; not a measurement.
{"formula": "Si2Se3S", "space_group": "Cm", "property": "orbital make-up of the electronic states", "method": {"name": "r²SCAN+rVV10, with Löwdin's projections of the states", "program": "our DFT code", "known_error": "In our tests on 61 crystals, our DFT code and VASP agreed within 0.05 eV on a centre and 1 point on a share nine times in ten, but another choice of orbitals often changes a share by 10 to 60% of itself, and typically moves a centre by 0.1 eV, or by 0.3 for an early metal's d and 0.7 for a metal's p."}, "notes": ["Our DFT code projects the states on free atoms' orbitals, made orthogonal by Löwdin's method, and our own script averages over energy, so counts and shares are approximate.", "A shell's centre is the mean energy of the middle 80% of its filled states, over all its element's atoms, and its marks are the means around their 10% and 90% points. Its count includes its share of the bonds, so a formally empty shell has one too.", "Energies are from the valence-band top, and states are counted down to −17 eV. A shell may have gaps between its marks, so its centre is a mean and needn't be a level. Weight in a distant band can pull a mark far out, and the centre too.", "The shares of the highest filled and the lowest empty state are means over any states that are degenerate with them. Those within 0.3 eV can differ, since a flatter band nearby can outweigh that state.", "These states are calculated without spin–orbit coupling, which would split Se 4p.", "The remaining notes are on the crystal's structure and ground state.", "The gap in r²SCAN+rVV10 is typically 20 to 30% too narrow, by our tests."], "caution": "Some of these results are doubtful; see the notes after them.", "values": {"filled_shells": {"Si 3p": {"electrons_per_atom": 2.2, "centre_eV": null, "lower_mark_eV": null, "upper_mark_eV": -2.3}, "Se 4p": {"electrons_per_atom": 4.4, "centre_eV": -2.38, "lower_mark_eV": -5.8, "upper_mark_eV": -0.6}, "S 3p": {"electrons_per_atom": 4.5, "centre_eV": -2.95, "lower_mark_eV": -6.4, "upper_mark_eV": -1.0}}, "shares_within_0.3_eV_of_the_valence_band_top_percent": {"Se 4p": 84, "S 3p": 14, "the rest": 1}, "shares_within_0.3_eV_of_the_conduction_band_bottom_percent": {"Se 4p": 39, "S 3p": 9, "Si 3p": 9, "the rest": 43}, "shares_of_the_highest_filled_state_percent": {"Se 4p": 84, "S 3p": 15, "the rest": 1}, "shares_of_the_lowest_empty_state_percent": {"Se 4p": 43, "S 3p": 11, "the rest": 46}}, "structure": {"cell": {"a": 11.294, "b": 5.759, "c": 5.855, "beta": 121.01}, "sites": [["Si", "4b", 0, 0.2467, 0], ["Se", "2a", 0.1248, 0, 0.3472], ["Se", "2a", 0.3727, 0, 0.0863], ["Se", "2a", 0.6225, 0, 0.9012], ["S", "2a", 0.8865, 0, 0.6876]], "relaxed_in": "r²SCAN+rVV10", "starting_structure": "a calculated one from the Open Quantum Materials Database"}, "ground_state": {"method": "r²SCAN+rVV10", "program": "our DFT code", "energy_above_hull_meV_per_atom": 17, "magnetic_order": "none"}, "notes_on_the_results": {"notes": ["Part of Si 3p lies far down, among the s bands, which pull its lower mark down to −13.4 eV, and can pull its centre too, which comes out at −6.25 eV, so neither is given as a value.", "The rest of the states lies in shells that aren't named, such as most elements' outer s, or in no orbital, as between the atoms. At the conduction-band bottom it is so large that the named shells are a poor description."]}, "run_times": {"this_property": ["Our DFT code, r²SCAN+rVV10 single point with density of states (6 atoms, 5×5×5 k-mesh, 1,584-point k-mesh for the density of states): 20 s on 16 vCPUs (AMD EPYC)."]}}